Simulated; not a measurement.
{"material": "amorphous Ge₄₈Te₃₄Se₁₈", "nominal_atomic_percent": {"Ge": 48.0, "Se": 18.0, "Te": 34.0}, "how_its_cells_were_made": "A learned potential (a NEP) cooled 6 melts of about 100 atoms (starting temperature 1200 K) at 0.7 to 2.1 K/ps, under 0.3 GPa, and another, PET-MAD, annealed them. VASP, in r²SCAN+rVV10 without spin, then relaxed each glass's atoms and volume at 0 K. The melts were cooled under a load, which was chosen to bring six trial glasses near their measured densities. So fast a quench leaves more disorder than a real glass has, and the composition may really crystallise or unmix.", "cells": 6, "density": {"method": "The volume that VASP's r²SCAN+rVV10 gave after the learned potential's quench.", "known_error": "It was about 4% under the measured density in 32 chalcogenide glasses and films.", "g_per_cm3": 5.24}, "thermal_conductivity": {"method": "Calculated by the harmonic theory of Allen and Feldman, in r²SCAN+rVV10 without spin, by our plane-wave PAW DFT code. That relaxed each cell's atoms again at its volume, to 0.003 eV/Å, and found its force constants by perturbation theory, at 300 eV and Γ. They were interpolated to 4×4×4 wavevectors, with the long-ranged forces of the Born charges. Those forces are left out in cells 2, 3, 4 and 6, and the levels there are smeared by 0.05 eV. A mode's diffusivity sums its couplings to the others by the heat flux, and we gave that sum's delta function a Gaussian's standard deviation of 0.35 meV, which is four spacings of the lower half of the modes. The modes have Bose–Einstein statistics, and the structure is frozen at every temperature. Anharmonicity, the long free paths of sound waves, any electrons' heat and a film's interfaces are left out.", "known_error": "It usually reads low, and it failed its check on changes. For about 35 chalcogenide glasses and films at room temperature, it gave a median of about 0.75 of the measured value, and 0.6 to 1.15 for eight in ten. Most bulk selenides read about 0.7, as did Ge₂Sb₂Te₅, the best-measured film, while one laboratory's films and two Te-rich glasses mostly read high. It followed the changes among bulk Ge–Ga–Se glasses, but among like tellurides it did worse than assuming none. Other temperatures are unchecked, and many such glasses soften or crystallise below 600 K.", "numerical_tests": "In tests on about ten chalcogenide cells, another k-point moved the value at 300 K by up to 4%, and the recommended 500 eV by about 1% at most. Leaving out the Born charges' forces lowered it by 2 to 6%. VASP's force constants, with our own sum, gave 7% more in one cell. Twice the atoms moved GeSe₂'s by −1 ± 3%.", "at_300_k_w_per_m_k": 0.169, "its_standard_error_over_the_cells": 0.003, "by_cell_at_300_k_w_per_m_k": {"1": 0.169, "2": 0.168, "3": 0.177, "4": 0.178, "5": 0.167, "6": 0.157}, "thermal_diffusivity_at_300_k_mm2_per_s": 0.124, "by_temperature_w_per_m_k": {"100 K": 0.156, "150 K": 0.164, "200 K": 0.167, "250 K": 0.169, "300 K": 0.169, "400 K": 0.17, "500 K": 0.171, "600 K": 0.171}, "notes_on_the_results": {"cautions": ["Cell 6: Its response to a field was very uneven, or off by over 10% by the program's estimate, so it was run again without the field."]}}, "minimum_thermal_conductivity": {"method": "Cahill and Pohl's formula, for comparison, with the speeds of sound from Voigt's averages of VASP's r²SCAN+rVV10 elastic constants. For those a learned potential proposed how the ions follow a strain.", "known_error": "It reads high. For about 35 chalcogenides, the value at 300 K was a median 1.3 times the measured one, and 1.1 to 2.1 for eight in ten. Such cells' Young's moduli average about 14% under the measured ones, so the speeds are probably a little low.", "longitudinal_and_transverse_speeds_km_per_s": [2.61, 1.43], "at_300_k_w_per_m_k": 0.31, "at_high_temperature_w_per_m_k": 0.32}, "thermodynamics": {"method": "Our harmonic sums over the same r²SCAN+rVV10 modes of our DFT code, at constant volume.", "known_error": "They weren't checked against measurements. They leave out anharmonicity, expansion, the glass transition and the configurational entropy.", "heat_capacity_j_per_g_k": {"100 K": 0.204, "150 K": 0.235, "200 K": 0.249, "250 K": 0.256, "300 K": 0.26, "400 K": 0.264, "500 K": 0.266, "600 K": 0.267}, "vibrational_entropy_at_300_k_j_per_k_and_mole_of_atoms": 43.7, "zero_point_energy_mev_per_atom": 22.7}, "vibrations": {"method": "Our sums over the same harmonic r²SCAN+rVV10 modes and Allen–Feldman diffusivities of our DFT code, with the cells pooled. A participation ratio is 1 where all atoms share a mode's energy equally.", "known_error": "They weren't checked against measurements. In four cells of various glasses, VASP's wavenumbers agreed within about 5 cm⁻¹ (root mean square). So small a cell describes the lowest band poorly, and overstates a localised mode's participation ratio.", "columns": ["per cent of the modes", "their mean diffusivity in mm²/s", "per cent of the conductivity at 300 K", "their mean participation ratio at Γ", "per cent of the infrared intensity at Γ, by the Born charges of cells 1 and 5"], "by_wavenumber_per_cm": {"0 to 20": [1.8, 0.591, 8.9, 0.34, 0.3], "20 to 40": [8.6, 0.318, 22.7, 0.45, 2.5], "40 to 60": [12.5, 0.229, 23.8, 0.48, 4.8], "60 to 80": [13.5, 0.164, 18.3, 0.47, 7.4], "80 to 100": [11.1, 0.116, 10.7, 0.42, 8.3], "100 to 120": [7.0, 0.075, 4.3, 0.29, 10.9], "120 to 140": [6.3, 0.055, 2.8, 0.23, 9.0], "140 to 160": [7.6, 0.046, 2.8, 0.23, 15.1], "160 to 180": [7.6, 0.038, 2.3, 0.18, 10.9], "180 to 200": [6.6, 0.028, 1.5, 0.15, 11.4], "200 to 220": [6.1, 0.023, 1.1, 0.12, 7.4], "220 to 240": [4.7, 0.017, 0.6, 0.09, 4.7], "240 to 260": [3.4, 0.007, 0.2, 0.06, 3.3], "260 to 280": [2.3, 0.004, 0.1, 0.04, 2.4], "280 to 300": [0.9, 0.002, 0.0, 0.04, 1.0], "300 to 320": [0.1, 0.0, 0.0, 0.02, 0.4]}}, "notes_on_the_results": {"remarks": ["1 of the 6 melts showed Bragg peaks at first, and ended amorphous only when cooled again, faster."]}, "run_times": ["r²SCAN+rVV10 relaxation, perturbation theory with a field and Allen–Feldman sums in our DFT code, 3 runs (100 atoms): 1,140 to 1,178 s each on 16 vCPUs (AMD EPYC).", "r²SCAN+rVV10 relaxation, perturbation theory and Allen–Feldman sums in our DFT code, 4 runs (100 atoms): 1,029 to 1,168 s each on 16 vCPUs (AMD EPYC)."]}